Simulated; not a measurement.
{"formula": "YNiTe2", "space_group": "P2/m", "property": "Bader charges", "method": {"name": "r²SCAN+rVV10, with Bader's analysis of the density", "program": "our DFT code", "known_error": "In our tests on over 100 crystals, our DFT code's and VASP's mean charges of an element differed by 0.01 e in the median, and by about 0.3 e at most, in perchlorates, where our DFT code's match a calculation with all the electrons."}, "notes": ["A Bader charge is not an oxidation state: in a salt it's usually smaller, and in an alloy it also counts how the atoms share the space.", "Our own script averages the atoms' charges, and gives any maximum of the density on a bond between two like atoms of a non-metal or metalloid to those atoms.", "Electrons between the atoms, as in an electride, count as an atom's unless the density has a maximum there.", "The values leave out spin–orbit coupling."], "caution": "The crystal's structure or ground state is in some doubt; see the notes after the results.", "structure": {"cell": {"a": 6.559, "b": 4.284, "c": 7.355, "beta": 89.8}, "sites": [["Y", "1a", 0, 0, 0], ["Y", "1f", 0, 0.5, 0.5], ["Ni", "2m", 0.3246, 0, 0.6686], ["Te", "2m", 0.2818, 0, 0.3299], ["Te", "2n", 0.2762, 0.5, 0.8374]], "relaxed_in": "r²SCAN+rVV10", "starting_structure": "a calculated one from the Alexandria database"}, "values": {"mean_charges_e": {"Y": 1.76, "Ni": -0.03, "Te": -0.86}, "mean_basin_volumes_Å3": {"Y": 16.0, "Ni": 15.4, "Te": 35.9}}, "ground_state": {"method": "r²SCAN+rVV10", "program": "our DFT code", "energy_above_hull_meV_per_atom": 133, "magnetic_order": "antiferromagnetic", "kind_of_order_is_decided_in_this_method": false}, "notes_on_the_results": {"notes": ["The remaining notes are on the crystal's structure and ground state.", "The magnetic order is undecided, since the lowest states are too close to rank with confidence. DFT often gives a metal weak moments that the real one lacks, so this one's may not be real."]}, "run_times": {"this_property": ["Our DFT code, r²SCAN+rVV10 single point with Bader charges (16 atoms, 243 k-points, spin-polarised): 53 s on 16 vCPUs (AMD EPYC)."]}}